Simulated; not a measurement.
{"formula": "Ba2Pt6GaB", "space_group": "R-3m", "property": "Bader charges", "method": {"name": "r²SCAN, with Bader's analysis of the density", "program": "our DFT code", "known_error": "In our tests on over 100 crystals, our DFT code's and VASP's mean charges of an element differed by 0.01 e in the median, and by about 0.3 e at most, in perchlorates, where our DFT code's match a calculation with all the electrons."}, "notes": ["A Bader charge is not an oxidation state: in a salt it's usually smaller, and in an alloy it also counts how the atoms share the space.", "Our own script averages the atoms' charges, and gives any maximum of the density on a bond between two like atoms of a non-metal or metalloid to those atoms.", "Electrons between the atoms, as in an electride, count as an atom's unless the density has a maximum there.", "The values leave out spin–orbit coupling."], "values": {"mean_charges_e": {"Ba": 1.32, "Pt": -0.57, "Ga": 0.56, "B": 0.24}, "mean_basin_volumes_Å3": {"Ba": 23.0, "Pt": 21.4, "Ga": 13.8, "B": 6.2}}, "structure": {"cell": {"a": 5.983, "c": 18.816}, "sites": [["Ba", "6c", 0, 0, 0.2861], ["Pt", "18h", 0.1525, 0.8475, 0.1101], ["Ga", "3a", 0, 0, 0], ["B", "3b", 0, 0, 0.5]], "relaxed_in": "r²SCAN", "starting_structure": "a calculated one from the Alexandria database"}, "ground_state": {"method": "r²SCAN", "program": "our DFT code", "energy_above_hull_meV_per_atom": 38, "magnetic_order": "none"}, "run_times": {"this_property": ["Our DFT code, r²SCAN single point with Bader charges (10 atoms, 675 k-points): 57 s on 4 vCPUs (AMD EPYC)."]}}